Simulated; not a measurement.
{"formula": "YAgHfS4", "space_group": "Imma", "property": "lattice thermal conductivity", "of": {"temperature_K": 300}, "method": {"name": "the phonons' Boltzmann equation with three-phonon, four-phonon and isotope scattering, and wave-like tunnelling between branches, on forces from r²SCAN", "program": "The DFT code, phono3py 4.13 and FourPhonon 1.3, with our own scripts for the force constants", "known_error": "In our test of r²SCAN near 300 K on 44 crystals that are bonded in three dimensions, it lay typically 13% above single crystals' measured values and 50% above polycrystals', and one in ten was off by a factor of 2."}, "notes": ["The crystal is taken as perfectly ordered, and any mixing of its elements on one kind of site, as in a solid solution, would usually lower the conductivity, and greatly if their masses differ widely.", "The conductivity is a mean over directions, for the perfect lattice as it is at 0 K, whether or not that survives to this temperature.", "The force constants were fitted to the forces in 100 randomly displaced supercells, with Born charges found by perturbation theory with r²SCAN.", "The strongest bonds set the cubic forces' share, which says little of a loosely held atom.", "The carriers' medians are weighted by the heat that each mode carries, and that of the free path needn't be the product of the other two. These medians follow whichever modes still carry the heat, so more scattering can raise them.", "Branches are counted from the lowest at each wavevector.", "The phonons' mesh has 630 wavevectors, and a listed mode's share of the heat is that of all its equivalent wavevectors together. The modes nearest Γ also stand for the longer waves that the mesh misses, so their shares, and those of the lowest frequencies, depend on the mesh.", "Tunnelling between branches is in the conductivity, and is left out of the shares of the heat and of the medians.", "An element's sites are numbered in the order in which the structure lists them.", "Wavevectors q are in the reciprocal axes of the conventional cell.", "The values leave out spin–orbit coupling.", "The remaining notes are on the crystal's structure and ground state.", "r²SCAN puts Cu's and Ag's filled d levels too high, so such a compound's gap is typically 0.6 to 1.1 eV too narrow, and can close."], "values": {"conductivity_W_per_m_K": 1.9, "conductivity_by_axis_W_per_m_K": {"a": 2.2, "b": 1.8, "c": 1.8}, "isotopically_pure_conductivity_W_per_m_K": 1.9, "conductivity_in_100_nm_grains_W_per_m_K": 1.3, "conductivity_by_axis_within_one_100_nm_grain_W_per_m_K": {"a": 1.4, "b": 1.3, "c": 1.2}, "frequency_below_which_heat_is_carried_in_100_nm_grains_cm-1": {"50%": 41, "90%": 170}, "percent_of_heat_by_the_lowest_three_branches_in_100_nm_grains": 60, "lattice_thermal_diffusivity_mm2_per_s": 1.2, "isochoric_heat_capacity_MJ_per_m3_K": 1.63, "heat_carriers": {"median_free_path_nm": 36, "median_speed_km_per_s": 2.0, "median_lifetime_ps": 18, "percent_of_heat_capacity_that_carries_half_the_heat": 0.5}, "frequency_below_which_heat_is_carried_cm-1": {"50%": 32, "90%": 111}, "percent_of_heat_by_frequency_cm-1": {"0 to 20": 29, "20 to 40": 37, "40 to 60": 11, "60 to 80": 4, "80 to 100": 7, "100 to 120": 4, "120 to 140": 2, "140 to 160": 1, "160 to 180": 1, "180 to 200": 2, "over 200": 4}, "percent_of_heat_by_branch": {"1": 24, "2": 35, "3": 15, "4": 2, "5": 2, "6": 1, "7 to 42": 22}, "modes_that_carry_the_most_heat": [{"branch": 2, "at": "q = (1/9, 0, 0)", "equivalent_wavevectors": 2, "frequency_cm-1": 13, "speed_km_per_s": 2.6, "lifetime_ps": 230, "percent_of_heat": 5.0}, {"branch": 2, "at": "q = (0, 0, 1/5)", "equivalent_wavevectors": 2, "frequency_cm-1": 15, "speed_km_per_s": 2.4, "lifetime_ps": 150, "percent_of_heat": 4.0}, {"branch": 1, "at": "q = (1/9, 1/7, 0)", "equivalent_wavevectors": 4, "frequency_cm-1": 19, "speed_km_per_s": 2.2, "lifetime_ps": 85, "percent_of_heat": 3.0}, {"branch": 3, "at": "q = (1/9, 0, 0)", "equivalent_wavevectors": 2, "frequency_cm-1": 23, "speed_km_per_s": 4.5, "lifetime_ps": 41, "percent_of_heat": 2.8}, {"branch": 2, "at": "q = (1/9, 1/7, 1/5)", "equivalent_wavevectors": 8, "frequency_cm-1": 24, "speed_km_per_s": 2.3, "lifetime_ps": 39, "percent_of_heat": 2.6}, {"branch": 3, "at": "q = (1/9, 0, 1/5)", "equivalent_wavevectors": 4, "frequency_cm-1": 35, "speed_km_per_s": 4.1, "lifetime_ps": 19, "percent_of_heat": 2.3}, {"branch": 2, "at": "q = (0, 1/7, 0)", "equivalent_wavevectors": 2, "frequency_cm-1": 15, "speed_km_per_s": 2.4, "lifetime_ps": 90, "percent_of_heat": 2.3}, {"branch": 1, "at": "q = (0, 0, 1/5)", "equivalent_wavevectors": 2, "frequency_cm-1": 15, "speed_km_per_s": 2.2, "lifetime_ps": 93, "percent_of_heat": 2.2}], "heat_capacity_weighted_anharmonic_linewidth_percent_of_frequency": 2.9, "cubic_forces_at_classical_thermal_displacements_percent_of_harmonic": 20, "four_phonon_percent_of_heat_carrying_phonons_scattering": 10, "tunnelling_percent_of_conductivity": 9}, "structure": {"cell": {"a": 7.56, "b": 7.89, "c": 11.002}, "sites": [["Ag", "4e", 0, 0.25, 0.6291], ["Y", "4a", 0, 0, 0], ["Hf", "4c", 0.25, 0.25, 0.25], ["S", "8h", 0, 0.0276, 0.249], ["S", "8i", 0.2439, 0.25, 0.0198]], "relaxed_in": "r²SCAN", "starting_structure": "a calculated one from the Alexandria database"}, "ground_state": {"method": "r²SCAN", "program": "dft", "energy_above_hull_meV_per_atom": 0, "magnetic_order": "none"}, "notes_on_the_results": {"notes": ["The conductivity would be 11% higher without four-phonon scattering, and unchanged in the relaxation-time approximation.", "Our own correction for the longest sound waves, which phono3py's mesh samples poorly, gives 14% of the conductivity.", "The grains' walls are taken to scatter every phonon. The conductivity in grains includes 0.18 W/(m K) of tunnelling, which was calculated again with the walls' scattering added to the modes' widths. The values by axis within one grain include tunnelling.", "Tunnelling isn't calculated again for the mean values without four-phonon scattering and with one isotope of each element, but is held at 0.18 W/(m K).", "By the fitted force constants, the lowest optical mode at Γ is 48 cm⁻¹, with 56% of its kinetic energy on Hf, 27% on Y and 17% on S (12% on S2); and the lowest mode of the waves that double the cell, at the zone-boundary point q = (0, 0, 1), is 29 cm⁻¹, with 55% of its kinetic energy on Y, 27% on S (19% on S2) and 18% on Ag. Under 40 cm⁻¹ the fit can be off by tens of cm⁻¹, and can hide a weak instability. A mode can be low because its atoms are heavy, so these shares needn't show which atom is held most loosely.", "A separate calculation of its harmonic spectrum, by frozen waves, found no imaginary mode at its own wavevectors."]}, "run_times": {"this_property": ["Drawing of randomly displaced supercells: 2 s on 4 vCPUs (AMD EPYC).", "r²SCAN single point, 102 runs: from 10 s (42 atoms, 9 k-points) to 39 s (70 atoms, 12 k-points) on 16 vCPUs (AMD EPYC), summing to 33 min.", "r²SCAN single point, 2 runs (42 atoms, 6 k-points): 19 to 23 s each on 4 vCPUs (AMD EPYC).", "r²SCAN DFPT permittivity and Born charges with their ground state (14 atoms, 72 k-points, further k-points of its own for the field's response): 45 s on 16 vCPUs (AMD EPYC).", "phono3py and FourPhonon, phonon Boltzmann transport with three-phonon scattering and randomly sampled four-phonon processes, after a fit of force constants to given forces (14 atoms, 630 three-phonon q-points): 5.4 min on 16 vCPUs (AMD EPYC).", "Together these used 11 vCPU-hours."]}}